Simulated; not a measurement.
{"formula": "MnBPO4(OH)2", "space_group": "P3_221", "property": "refractive index and optical absorption", "method": {"name": "r²SCAN+U by independent particles, moved to HSE06's gap, without excitons, local fields, phonons or spin–orbit coupling", "program": "dft", "known_error": "We have no test on magnets, and in our tests on 54 other crystals with direct gaps over 1.2 eV, it missed the refractive index measured below the gap by 3% on average."}, "notes": ["In a magnet one shift for all transitions is crude, and those within an ion's own shell, which colour many such crystals, are missing.", "The onsets share the error of HSE06's gap. We have no test on such salts of divalent manganese, and in our tests on ten ionic halides without moments, to which it gave 4 to 6 eV, HSE06 was 1.1 to 2.6 eV narrower than the measured band gap.", "The remaining notes are on the crystal's structure and ground state.", "In our tests on oxides of divalent Mn or Ni, the gap in r²SCAN with a U was mostly too narrow, by up to 1.8 eV.", "r²SCAN+U can choose the wrong magnetic order, or give one to a crystal that really has none."], "values": {"refractive_index_at_long_wavelengths": 1.61, "electronic_permittivity": 2.6, "refractive_index_at_589_nm": 1.63, "refractive_index_at_589_nm_by_polarisation": {"across c": 1.62, "along c": 1.64}, "birefringence_at_long_wavelengths": 0.016, "birefringence_at_589_nm": 0.017, "abbe_number": 78, "onset_of_direct_absorption_at_1_per_μm_eV": 6.55, "onset_above_band_gap_eV": 0.69, "onset_of_direct_absorption_at_10_per_μm_eV": 8.24, "direct_absorption_at_589_nm_per_μm": 0, "efficiency_of_an_ideal_solar_cell_0.5_μm_thick_by_direct_absorption_percent": 0.0}, "structure": {"cell": {"a": 7.559, "c": 12.936}, "sites": [["Mn", "3a", 0.1229, 0, "2/3"], ["Mn", "3b", 0.2558, 0, "1/6"], ["H", "6c", 0.024, 0.6262, 0.733], ["H", "6c", 0.2851, 0.5995, 0.9291], ["B", "6c", 0.2404, 0.5483, 0.4621], ["P", "6c", 0.0881, 0.3334, 0.0986], ["O", "6c", 0.0137, 0.2248, 0.6657], ["O", "6c", 0.0453, 0.457, 0.5173], ["O", "6c", 0.0772, 0.8658, 0.5101], ["O", "6c", 0.1544, 0.7508, 0.7249], ["O", "6c", 0.2087, 0.5853, 0.8659], ["O", "6c", 0.2453, 0.7146, 0.3975]], "relaxed_in": "r²SCAN+U (U = 1.7 eV on Mn)", "starting_structure": "a calculated one from the Materials Project"}, "ground_state": {"method": "r²SCAN+U", "program": "dft", "energy_above_hull_meV_per_atom": 0, "magnetic_order": "ferrimagnetic"}, "notes_on_the_results": {"notes": ["Every transition is moved up by 1.13 eV, which makes the least direct gap 6.02 eV, as in HSE06. The band gap in HSE06 is 5.86 eV, and without a phonon or the flip of a spin nothing is absorbed between the two.", "The transition across r²SCAN+U's least direct gap, at Γ, is forbidden or nearly so: its Kane energy 2|p|²/m is under 0.01 eV. The first transition at that point whose mean Kane energy is 1 eV or more lies 2.03 eV higher.", "Direct absorption that is under 1 per μm, but can still matter in a thick piece, begins at the least direct gap of 6.02 eV.", "The polarisations' onsets lie close together: their spread, from where one reaches 1 per μm to where all do, is 0.06 eV.", "The remaining notes are on the crystal's structure and ground state.", "Its opposed Mn moments are equal, as in an antiferromagnet, and it counts as ferrimagnetic only because no symmetry relates their sites."]}, "run_times": {"this_property": ["HSE06 single point with band energies (66 atoms, 9 k-points, bands at 4 k-points, spin-polarised): 2.5 min on 32 vCPUs (Intel Xeon).", "r²SCAN+U single point with independent-particle optics (66 atoms, 72 k-points, 370 bands, k·p interpolation between the k-points, spin-polarised): 5.0 min on 16 vCPUs (Intel Xeon).", "r²SCAN+U single point with independent-particle optics (66 atoms, 72 k-points, 1 k-point for the optics, 136 empty bands, spin-polarised): 3.1 min on 16 vCPUs (Intel Xeon).", "Together these used 3.5 vCPU-hours."]}}